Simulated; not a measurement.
{"material": "amorphous SiO₂/largely crystalline HfO₂ with an oxide layer of 75% Sr and 25% Ca", "family": "dipole layers between amorphous silica and largely crystalline hafnia", "design": {"dopant": "Sr", "codopant": "Ca", "share": 25}, "added_cations_1e14_per_cm2": {"Ca": 1.81, "Sr": 5.44}, "method": "Learned potentials made this structure. NEP89 quenched the two films, and PET-MAD relaxed them, and then, with every mass set to 25 u, melted the middle of the stack at 5000 K, held it at 3200 K for 4.5 ps, cooled it to 1400 K in 9 ps and then to 100 K, and relaxed it. r²SCAN at 500 eV (PAW, Γ point, dipole correction) then relaxed it for up to 12 steps, towards 0.12 eV/Å. Atoms tagged 0 stayed where the potentials put them, and those tagged 2 moved as one body. The undoped stacks' and crystalline oxides' values were calculated beforehand in the DFT code, with the same PAW files. A threshold shift is the vacuum step of a blank, which is the same stack with a layer of HfO₂, less this stack's.", "check_against_measurements": "This method missed its check: for six elements, differences between mean shifts were 0.32 V off, where 0.25 was allowed and predicting no change gives 0.44. That supports a large change's direction, and not its size. The other quantities are unchecked. No measured shift was compared for Ca. Measured with Sr alone, in other stacks: the most negative of five caps of unknown dose (Kirsch et al., Applied Physics Letters, 2008), whose shifts were 0.25 to 0.6 V in size (Sivasubramani et al., VLSI Symposium 2007).", "limits": "There is no silicon channel, gate metal or fixed charge, and the layer was put at the interface by hand. The potentials have no explicit long-range electrostatics. PET-MAD's energies favour large dipoles more than r²SCAN's do, so it probably exaggerates differences between layers. The slab's free faces can set its gap. The melt's height is fixed by an assumed volume for each oxide, which the added thickness mostly repeats.", "note": "This is one small glass. Its step scatters from glass to glass by 0.6 to 1.2 V, depending on the layer, so only the mean of many is a prediction. A state's shares are as the DFT code divides it among the atoms, and another division would give other shares.", "zero_of_the_shifts": "The blank only adds HfO₂ to HfO₂, which should shift nothing, yet its vacuum step lies 0.26 ± 0.05 V from that of the stack with no layer, for an unknown cause. So the zero of these shifts is unsure by about that much, and those from the blank were mostly more negative than the measured ones.", "threshold_shift_of_all_cells_V": {"mean": -1.085, "standard_error": 0.088, "cells": 127, "mean_from_the_stack_with_no_layer": -0.816}, "r2SCAN": {"vacuum_step_hafnia_less_silica_eV": -0.683, "slab_gap_eV": 4.014, "highest_filled_state_shares": {"O": 0.94, "Si": 0.0, "Hf": 0.02, "Ca": 0.01, "Sr": 0.03}, "lowest_empty_state_shares": {"O": 0.67, "Si": 0.17, "Hf": 0.01, "Ca": 0.01, "Sr": 0.14}, "threshold_shift_V": -0.546, "largest_force_left_eV_per_angstrom": 0.068, "dopants": {"Ca": {"effective_coordination_number": 5.52, "oxygen_bond_angstrom": 2.352, "share_of_its_oxygens_on_Si": 0.5, "share_of_its_oxygens_on_Hf": 0.58}, "Sr": {"effective_coordination_number": 4.94, "oxygen_bond_angstrom": 2.556, "share_of_its_oxygens_on_Si": 0.56, "share_of_its_oxygens_on_Hf": 0.52}}, "Si_O_Si_bridges": 43, "oxygens_on_one_Si": 10, "O_O_bonds": 0}, "structure_from_the_learned_potentials": {"cell_angstrom": [10.5, 10.5, 29.0], "elements": "O Si O O Si Si O O O O O Si O Si O Si O O Si O O O O Si Si O Si O Si O Si O O O Si Si O O Si O O O Si O Si O Si Si Si O O O Si Si O O O Si O O O O O O O Si O O O O O O O O O Hf Hf O O O O O O O O Hf O O O O O O O Hf O O O O O O Hf Hf O O O O Hf O Hf Hf O O O Hf Hf O O O O Hf O O O Hf O Hf O O O Hf Hf Hf O Hf O Hf O Hf Hf Hf Hf O O Hf O O O Ca Sr Ca Sr O Sr Sr O O Sr Sr O O", "tags": "1000001100100110001011011011110010101011100100010011000011100010000010102122111222221221122212122111122111111221111212211121222222222211112211111111111111111111", "positions_angstrom": [[8.455, 9.387, 9.716], [5.124, 1.172, 6.269], [5.323, 3.706, 8.607], [8.865, 1.651, 5.972], [7.66, 2.62, 6.49], [10.136, 1.412, 6.942], [4.041, 9.432, 12.303], [4.763, 0.162, 10.136], [8.237, 4.099, 6.238], [4.528, 6.225, 8.613], [9.725, 8.256, 12.457], [8.641, 9.618, 8.098], [7.549, 8.554, 5.247], [5.779, 2.556, 12.002], [4.435, 3.482, 12.133], [0.167, 6.698, 8.633], [8.772, 8.165, 7.396], [3.753, 8.69, 9.074], [3.333, 10.214, 9.412], [9.89, 0.076, 7.82], [6.864, 3.094, 13.093], [5.462, 1.046, 12.508], [0.75, 8.021, 7.836], [9.621, 6.935, 11.558], [2.595, 10.309, 12.332], [2.434, 0.303, 8.132], [7.405, 8.439, 10.576], [8.017, 7.065, 11.212], [3.658, 4.837, 11.537], [3.261, 4.394, 10.006], [5.025, 7.752, 8.657], [9.002, 6.321, 5.428], [6.296, 2.292, 10.445], [10.246, 2.674, 7.97], [0.062, 9.513, 13.034], [6.013, 2.256, 8.804], [1.625, 9.038, 12.664], [3.163, 4.462, 7.209], [0.825, 5.211, 13.359], [4.532, 6.144, 11.724], [6.666, 9.36, 11.695], [3.552, 1.296, 5.888], [1.809, 5.321, 6.907], [10.299, 0.439, 12.369], [9.44, 5.14, 6.456], [1.423, 5.681, 8.46], [2.34, 0.419, 6.523], [6.743, 2.957, 14.785], [8.935, 7.883, 5.788], [7.305, 10.165, 7.374], [2.309, 0.107, 10.674], [5.386, 2.167, 15.223], [4.047, 4.688, 8.601], [1.264, 8.144, 6.287], [5.156, 1.198, 7.906], [0.493, 4.634, 6.187], [6.247, 7.942, 9.63], [5.298, 10.228, 11.625], [0.747, 3.803, 14.073], [9.471, 5.82, 7.934], [0.996, 1.225, 6.117], [10.416, 8.448, 5.384], [10.06, 5.577, 12.307], [2.024, 6.709, 6.041], [6.22, 2.295, 5.778], [6.49, 9.203, 6.326], [7.465, 2.416, 8.095], [5.609, 8.139, 7.181], [10.417, 7.09, 10.163], [2.268, 9.375, 6.0], [2.243, 5.144, 12.399], [5.518, 10.246, 5.591], [4.458, 5.042, 23.703], [8.335, 0.352, 18.057], [6.943, 10.291, 21.936], [8.418, 3.292, 23.322], [9.562, 6.83, 19.633], [5.692, 8.534, 20.126], [10.427, 9.505, 14.641], [1.693, 3.288, 21.937], [4.46, 8.54, 23.7], [6.94, 3.293, 21.94], [9.665, 3.3, 21.735], [4.461, 1.541, 23.7], [4.25, 6.004, 14.616], [5.828, 5.042, 22.23], [4.418, 10.294, 21.743], [5.641, 0.124, 17.681], [5.472, 3.072, 17.844], [1.693, 6.788, 21.939], [2.018, 1.536, 23.75], [9.713, 1.544, 23.689], [5.816, 1.546, 20.148], [0.579, 5.039, 22.222], [2.789, 5.236, 16.712], [7.272, 8.543, 23.751], [2.017, 5.036, 23.752], [10.49, 1.639, 19.919], [2.637, 6.631, 19.127], [1.233, 10.402, 18.608], [1.686, 1.845, 18.394], [0.582, 8.538, 22.219], [4.414, 6.794, 21.744], [0.305, 3.46, 17.982], [5.096, 8.436, 15.495], [2.094, 1.741, 16.478], [4.798, 10.334, 19.507], [3.6, 8.887, 18.717], [4.554, 6.934, 19.587], [0.583, 1.538, 22.219], [7.273, 1.541, 23.75], [2.686, 3.617, 19.11], [0.247, 6.629, 17.847], [9.73, 10.092, 19.231], [4.567, 3.114, 19.579], [2.018, 8.54, 23.75], [2.2, 8.116, 16.365], [6.942, 6.791, 21.94], [1.695, 10.289, 21.934], [3.941, 6.994, 16.267], [5.347, 5.05, 20.005], [6.838, 4.455, 15.374], [9.711, 5.044, 23.696], [9.508, 3.509, 19.563], [9.713, 8.54, 23.691], [8.419, 6.79, 23.323], [4.413, 3.297, 21.745], [9.666, 6.793, 21.734], [7.271, 5.041, 23.753], [3.163, 3.288, 23.329], [8.419, 10.29, 23.32], [5.83, 1.541, 22.228], [9.669, 10.292, 21.734], [3.165, 10.288, 23.326], [0.495, 8.412, 20.078], [6.973, 1.672, 17.368], [10.215, 9.004, 17.4], [1.599, 5.082, 18.236], [3.165, 6.788, 23.329], [5.831, 8.542, 22.228], [1.665, 8.43, 18.327], [8.368, 5.312, 19.356], [0.375, 5.08, 20.111], [10.385, 7.788, 15.815], [8.52, 7.318, 15.617], [8.01, 2.963, 18.431], [2.586, 0.932, 13.423], [3.153, 7.261, 13.114], [0.056, 1.652, 14.878], [6.828, 4.877, 17.748], [3.971, 0.151, 15.667], [8.464, 8.438, 19.384], [3.298, 3.617, 15.008], [6.621, 6.452, 14.077], [5.37, 6.704, 17.74], [3.419, 1.283, 19.303], [0.151, 1.516, 10.072], [7.15, 8.646, 17.252], [7.905, 2.022, 15.521], [0.959, 6.532, 14.304]]}, "structure_after_r2SCAN": {"cell_angstrom": [10.5, 10.5, 29.0], "elements": "O Si O O Si Si O O O O O Si O Si O Si O O Si O O O O Si Si O Si O Si O Si O O O Si Si O O Si O O O Si O Si O Si Si Si O O O Si Si O O O Si O O O O O O O Si O O O O O O O O O Hf Hf O O O O O O O O Hf O O O O O O O Hf O O O O O O Hf Hf O O O O Hf O Hf Hf O O O Hf Hf O O O O Hf O O O Hf O Hf O O O Hf Hf Hf O Hf O Hf O Hf Hf Hf Hf O O Hf O O O Ca Sr Ca Sr O Sr Sr O O Sr Sr O O", "tags": "1000001100100110001011011011110010101011100100010011000011100010000010102122111222221221122212122111122111111221111212211121222222222211112211111111111111111111", "positions_angstrom": [[8.438, 9.364, 9.704], [5.124, 1.172, 6.269], [5.323, 3.706, 8.607], [8.865, 1.651, 5.972], [7.66, 2.62, 6.49], [10.136, 1.412, 6.942], [4.04, 9.528, 12.321], [4.794, 0.151, 10.123], [8.237, 4.099, 6.238], [4.528, 6.225, 8.613], [9.682, 8.25, 12.479], [8.641, 9.618, 8.098], [7.549, 8.554, 5.247], [5.9, 2.612, 11.945], [4.586, 3.596, 12.038], [0.167, 6.698, 8.633], [8.772, 8.165, 7.396], [3.753, 8.69, 9.074], [3.355, 10.226, 9.394], [9.89, 0.076, 7.82], [7.166, 3.173, 12.764], [5.521, 1.107, 12.498], [0.75, 8.021, 7.836], [9.629, 6.952, 11.534], [2.572, 10.365, 12.261], [2.434, 0.303, 8.132], [7.395, 8.437, 10.562], [8.016, 7.062, 11.212], [3.681, 4.854, 11.414], [3.208, 4.301, 9.945], [5.025, 7.752, 8.657], [9.002, 6.321, 5.428], [6.322, 2.231, 10.397], [10.246, 2.674, 7.97], [0.036, 9.587, 12.872], [6.013, 2.256, 8.804], [1.59, 9.083, 12.502], [3.163, 4.462, 7.209], [0.9, 5.245, 13.302], [4.388, 6.251, 11.402], [6.653, 9.348, 11.695], [3.552, 1.296, 5.888], [1.809, 5.321, 6.907], [10.234, 0.43, 12.098], [9.44, 5.14, 6.456], [1.423, 5.681, 8.46], [2.34, 0.419, 6.523], [7.047, 3.297, 14.454], [8.935, 7.883, 5.788], [7.305, 10.165, 7.374], [2.342, 0.169, 10.619], [5.586, 2.675, 14.744], [4.047, 4.688, 8.601], [1.264, 8.144, 6.287], [5.156, 1.198, 7.906], [0.493, 4.634, 6.187], [6.255, 7.913, 9.621], [5.317, 10.277, 11.626], [0.784, 3.886, 14.073], [9.471, 5.82, 7.934], [0.996, 1.225, 6.117], [10.416, 8.448, 5.384], [10.135, 5.608, 12.255], [2.024, 6.709, 6.041], [6.22, 2.295, 5.778], [6.49, 9.203, 6.326], [7.465, 2.416, 8.095], [5.609, 8.139, 7.181], [10.408, 7.14, 10.141], [2.268, 9.375, 6.0], [2.323, 5.065, 12.376], [5.518, 10.246, 5.591], [5.179, 5.457, 23.278], [9.041, 0.754, 17.728], [7.663, 10.706, 21.511], [9.138, 3.706, 22.897], [10.22, 7.273, 19.249], [6.34, 8.945, 19.67], [10.468, 9.66, 14.476], [2.413, 3.703, 21.512], [5.181, 8.955, 23.275], [7.66, 3.707, 21.515], [10.386, 3.715, 21.31], [5.181, 1.956, 23.275], [4.736, 6.504, 14.233], [6.548, 5.457, 21.805], [5.138, 10.708, 21.318], [6.238, 0.543, 17.31], [6.198, 3.565, 17.441], [2.413, 7.203, 21.514], [2.739, 1.951, 23.325], [10.433, 1.958, 23.264], [6.561, 1.947, 19.661], [1.3, 5.453, 21.797], [3.386, 5.671, 16.317], [7.993, 8.957, 23.326], [2.738, 5.451, 23.327], [11.209, 2.062, 19.552], [3.33, 7.089, 18.689], [1.871, 10.82, 18.182], [2.365, 2.266, 18.084], [1.303, 8.952, 21.794], [5.135, 7.208, 21.319], [1.019, 3.871, 17.62], [5.82, 8.809, 15.236], [2.72, 2.09, 16.175], [5.386, 10.742, 19.117], [4.254, 9.349, 18.18], [5.245, 7.303, 19.177], [1.303, 1.952, 21.794], [7.994, 1.955, 23.325], [3.433, 4.062, 18.689], [0.905, 6.994, 17.46], [10.416, 10.505, 18.932], [5.297, 3.562, 19.174], [2.739, 8.954, 23.325], [2.777, 8.5, 15.887], [7.662, 7.206, 21.515], [2.416, 10.704, 21.509], [4.541, 7.424, 15.925], [6.054, 5.467, 19.637], [7.314, 4.822, 14.873], [10.432, 5.458, 23.271], [10.208, 3.955, 19.179], [10.433, 8.954, 23.266], [9.139, 7.204, 22.898], [5.133, 3.711, 21.32], [10.386, 7.207, 21.31], [7.991, 5.456, 23.328], [3.884, 3.702, 22.904], [9.139, 10.704, 22.895], [6.55, 1.955, 21.804], [10.389, 10.707, 21.31], [3.886, 10.702, 22.901], [1.211, 8.816, 19.664], [7.603, 2.065, 17.199], [10.81, 9.337, 17.107], [2.289, 5.493, 17.889], [3.885, 7.202, 22.904], [6.551, 8.956, 21.803], [2.31, 8.863, 17.874], [9.063, 5.738, 18.972], [1.076, 5.518, 19.707], [10.778, 7.941, 15.642], [8.946, 7.357, 15.751], [8.79, 3.428, 17.976], [2.509, 1.021, 13.309], [3.187, 7.333, 12.92], [0.474, 1.689, 14.916], [7.675, 5.347, 17.152], [4.566, 0.507, 15.286], [9.125, 8.889, 19.157], [3.582, 3.961, 14.708], [7.097, 7.0, 13.894], [6.022, 7.027, 17.35], [4.068, 1.736, 19.047], [0.214, 1.741, 10.114], [7.696, 9.056, 17.076], [8.129, 2.314, 15.253], [1.147, 6.616, 14.149]]}, "run_times": ["melt and quench of 2 cells with the learned potential PET-MAD, 64 runs (160 atoms): 2,532 to 5,174 s each on 4 vCPUs (AMD EPYC, Intel Xeon).", "r²SCAN relaxation, 127 runs (160 atoms): 103 to 1,049 s each on 16 vCPUs (AMD EPYC, Intel Xeon).", "HSE06 single point, 4 runs (160 atoms): 415 to 643 s each on 16 vCPUs (AMD EPYC)."]}